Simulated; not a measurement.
{"material": "ZrO2, as a (111) film at -2% biaxial strain", "wanted": "its permittivity, stiffness and piezoelectric constants", "series": ["Fluorite oxides, in a cell of 32 formula units, as a (111) film at -2% strain: the host changes", "ZrO2, in a cell of 32 formula units, as a film at -2% strain: the film's plane changes", "ZrO2, in a cell of 32 formula units, as a (111) film: the strain changes"], "method": "Plane-wave PAW DFT in our DFT code, at 0 K, in a neutral periodic cell of 32 formula units, Zr32O64, with a smooth cutoff centred at 570 eV (510 in HSE06). Structures were searched with the learned potential PET-MAD, and relaxed on the forces of r²SCAN+rVV10. The film is a bulk cell with no surfaces, whose plane is held at this strain from the same composition's stress-free polar phase (positive is tensile). It can stretch and shear out of that plane. The other phases are clamped to that plane, each in the lowest of the orientations that fit it best. One that wasn't found may last in an orientation that fits less well. Values in r²SCAN, PBEsol and LDA are each relaxed again in that functional, on its own lattice. Gaps are between the last filled and the first empty level on four k-points that include Γ, after a search for lower electronic states, and HSE06's are on the r²SCAN+rVV10 structures. Optical permittivities and Born charges are by perturbation theory, on k-points that our DFT code refines. The ions' harmonic response, the stiffness and the Berry phases are by finite differences on the k-point (¼, ¼, ¼).", "definitions": "Permittivities are relative and at fixed strain, stiffnesses are at fixed field, and piezoelectric constants are the proper ones. All are those of one domain, with no part from moving walls, hopping defects or a change of phase. Axes 1, 2 and 3 are x, y and z, which lie along or near each cell's a, b and c. In the polar phase a is the long axis, and c points along the polarisation as counted from the fluorite structure. The tetragonal phase has a cell like the fluorite's, and its fourfold axis is that of its largest shift, which is usually a. d33f is along the normal of the film, with the plane across it clamped. A mean is a third of the trace. Stiffnesses are the slopes of the stress in the strained state, and C13 is that of σ3. The effective polar frequency is that at which one vibration with all the Born charges' strength would give the ions' part of the permittivity. The shifts are means along axis 3, for a field or a strain along it, and linearity is tested only there. Coordinations are Hoppe's effective ones.", "known_errors": ["Mean errors of r²SCAN+rVV10 against measurements at room temperature, with marks that were set beforehand: monoclinic and polar fluorites' static permittivity, 17% on 4 values (mark 25%); bulk yttria-stabilised zirconia's static permittivity, 21% on 4 values (mark 20%) and 44% on 1 change with doping, which misses; doped tetragonal and cubic films' static permittivity, 41% on 6 values (mark 25%), which misses; yttria-stabilised zirconia's optical permittivity, 9% on 1 value (mark 10%).", "For HfO2 and its alloys alone, the sizes were off by these amounts: static permittivity −31 to +145% (8 values).", "For ZrO2 and its alloys alone, the sizes were off by these amounts: static permittivity −11 to +27% (6 values); optical permittivity +9% (1 value).", "Laboratories differ by up to about half on these permittivities. Stiffnesses, piezoelectric constants, strained films and uncompensated vacancies weren't checked against measurements.", "Against denser k-meshes, in one or two doped cells, the semilocal permittivities, stiffnesses and e33 moved by 0.2% at most, and the shears' e by under 2%, but the one k-point splits tetragonal HfO2's two equal principal values by up to 6%.", "In 16 polar cells VASP, along our DFT code's patterns of shifts, differed on average by 2.9% in the ions' part of ε33, 3.7% in e33 and 0.6% in C33.", "In 3 doped hafnias, the standard deviation between two or three quasi-random arrangements was 0 to 2% in the monoclinic phase's mean static permittivity, 1 to 5% in the polar one's, 18 to 39% in the tetragonal one's and 7 to 43% in e33.", "In 5 doped zirconias, the standard deviation between two or three quasi-random arrangements was 0 to 1% in the monoclinic phase's mean static permittivity, 1 to 10% in the polar one's, 2 to 7% in the tetragonal one's and 3 to 32% in e33."], "phases": {"polar orthorhombic (Pca2₁)": {"mean_static_permittivity": {"r²SCAN+rVV10": 23.8, "r²SCAN": 24.5, "PBEsol": 25.0, "LDA": 23.5}, "static_permittivity_normal_to_the_film": {"r²SCAN+rVV10": 25.0, "r²SCAN": 25.9, "PBEsol": 26.3, "LDA": 24.5}, "static_permittivity_11_22_33": {"r²SCAN+rVV10": [20.4, 25.0, 26.1], "r²SCAN": [20.8, 25.9, 26.8], "PBEsol": [21.5, 26.8, 26.7], "LDA": [20.2, 25.0, 25.1]}, "mean_optical_permittivity": {"r²SCAN+rVV10": 5.07, "r²SCAN": 5.05, "PBEsol": 5.53, "LDA": 5.51}, "e33_C_per_m2": {"r²SCAN+rVV10": -2.21, "r²SCAN": -1.94, "PBEsol": -2.08, "LDA": -2.4}, "e31_C_per_m2": {"r²SCAN+rVV10": -1.28, "r²SCAN": -1.45, "PBEsol": -1.2, "LDA": -0.97}, "e32_C_per_m2": {"r²SCAN+rVV10": -2.08, "r²SCAN": -2.04, "PBEsol": -1.96, "LDA": -1.93}, "e15_C_per_m2": {"r²SCAN+rVV10": -0.17, "r²SCAN": -0.2, "PBEsol": -0.18, "LDA": -0.13}, "e24_C_per_m2": {"r²SCAN+rVV10": 0.75, "r²SCAN": 0.77, "PBEsol": 0.8, "LDA": 0.79}, "d33f_pm_per_V": {"r²SCAN+rVV10": -3.53, "r²SCAN": -3.79, "PBEsol": -3.43, "LDA": -3.14}, "C11_C22_C33_GPa": {"r²SCAN+rVV10": [427, 400, 370], "r²SCAN": [411, 401, 382], "PBEsol": [413, 388, 361], "LDA": [445, 405, 363]}, "C23_C13_C12_GPa": {"r²SCAN+rVV10": [132, 133, 179], "r²SCAN": [134, 127, 169], "PBEsol": [132, 134, 176], "LDA": [138, 148, 196]}, "C44_C55_C66_GPa": {"r²SCAN+rVV10": [92, 101, 138], "r²SCAN": [90, 95, 132], "PBEsol": [85, 94, 131], "LDA": [90, 103, 141]}, "gap_eV": {"r²SCAN+rVV10": 4.45, "r²SCAN": 4.44, "PBEsol": 3.9, "LDA": 3.94, "HSE06": 5.56}, "lattice_constants_A": {"r²SCAN+rVV10": [5.223, 5.026, 5.05], "r²SCAN": [5.238, 5.037, 5.066], "PBEsol": [5.21, 5.016, 5.039], "LDA": [5.168, 4.981, 4.998]}, "what_explains_them_in_r²SCAN+rVV10": {"angles_deg": [88.5, 88.6, 88.6], "volume_per_cation_site_A3": 33.11, "density_g_per_cm3": 6.18, "by_element": {"Zr": {"coordination": 6.8, "bond_A": 2.133, "bader_charge_e": 2.69, "mean_born_charge_e": 5.38, "shift_against_O_pm_per_MV_per_cm": 0.85, "shift_against_O_pm_per_percent_of_strain": -1.47}, "O": {"coordination": 3.4, "bond_A": 2.131, "bader_charge_e": -1.34, "mean_born_charge_e": -2.69}}, "mean_stress_in_the_plane_GPa": -8.4, "anions'_mean_polar_shift_A": 0.305, "effective_polar_frequency_per_cm": 320, "ions'_part_of_the_permittivity_33": {"linear": 21.2, "between fields of ±1 MV/cm": 21.2}, "with_the_ions_clamped": {"e33_C_per_m2": 0.66, "C33_GPa": 441}, "ions'_part_of_e33_C_per_m2": {"linear": -2.87, "between strains of ±0.5%": -2.88}}}, "tetragonal (P4₂/nmc)": {"orientation": "It has its fourfold axis at about 55° to the film's normal.", "mean_static_permittivity": {"r²SCAN+rVV10": 47.5, "r²SCAN": 49.0, "PBEsol": 50.7, "LDA": 39.1}, "static_permittivity_normal_to_the_film": {"r²SCAN+rVV10": 66.5, "r²SCAN": 67.0, "PBEsol": 71.1, "LDA": 49.6}, "static_permittivity's_principal_values": {"r²SCAN+rVV10": [17.9, 39.2, 85.3], "r²SCAN": [17.5, 42.3, 87.1], "PBEsol": [19.3, 42.0, 90.8], "LDA": [20.2, 36.2, 60.9]}, "mean_optical_permittivity": {"r²SCAN+rVV10": 5.09, "r²SCAN": 5.04, "PBEsol": 5.57, "LDA": 5.6}, "gap_eV": {"r²SCAN+rVV10": 4.59, "r²SCAN": 4.62, "PBEsol": 4.01, "LDA": 3.99, "HSE06": 5.69}, "lattice_constants_A": {"r²SCAN+rVV10": [5.206, 5.062, 5.064], "r²SCAN": [5.251, 5.079, 5.082], "PBEsol": [5.186, 5.05, 5.052], "LDA": [5.109, 5.008, 5.01]}, "share_of_Hf_and_Zr_with_eight_bonds_of_those_that_vacancies_allow": {"r²SCAN+rVV10": 1.0, "r²SCAN": 1.0, "PBEsol": 1.0, "LDA": 1.0}, "what_explains_them_in_r²SCAN+rVV10": {"angles_deg": [87.9, 88.6, 88.4], "volume_per_cation_site_A3": 33.32, "density_g_per_cm3": 6.14, "by_element": {"Zr": {"coordination": 6.6, "bond_A": 2.147, "bader_charge_e": 2.7, "mean_born_charge_e": 5.44, "shift_against_O_pm_per_MV_per_cm": 2.27}, "O": {"coordination": 3.3, "bond_A": 2.146, "bader_charge_e": -1.35, "mean_born_charge_e": -2.72}}, "mean_stress_in_the_plane_GPa": -3.6, "anions'_mean_tetragonal_shift_along_a_b_c_A": [0.26, 0.0, 0.0], "effective_polar_frequency_per_cm": 213, "ions'_part_of_the_permittivity_33": {"linear": 56.6, "between fields of ±1 MV/cm": 56.9}}}, "monoclinic (P2₁/c)": {"not_found": "It distorted past our own limits for counting it as that phase. It ended 0.24 Å rms from the pure monoclinic phase, with 0 atoms over 0.7 Å from its sites, and 45% of the way to the tetragonal phase."}}, "changes": {"from": "ZrO2, as a (111) film at 0% biaxial strain", "the polar phase's static permittivity normal to the film": {"r²SCAN+rVV10": -0.1, "r²SCAN": 0.0, "PBEsol": -0.1, "LDA": -0.1, "methods_agree_on_the_sign": "too close to tell"}, "the polar phase's e33, in C/m²": {"r²SCAN+rVV10": -0.54, "r²SCAN": -0.45, "PBEsol": -0.51, "LDA": -0.62, "methods_agree_on_the_sign": "yes"}, "the polar phase's d33 with its plane clamped, in pm/V": {"r²SCAN+rVV10": -1.17, "r²SCAN": -1.25, "PBEsol": -1.24, "LDA": -1.25, "methods_agree_on_the_sign": "yes"}, "the tetragonal phase's static permittivity normal to the film, with its fourfold axis at about 55° to the film's normal": {"r²SCAN+rVV10": 15.6, "r²SCAN": 7.8, "PBEsol": 17.8, "LDA": 8.7, "methods_agree_on_the_sign": "yes"}}, "r²SCAN+rVV10_structure_of_the_polar_phase": {"cell_A": [[10.444, 0.13, 0.137], [0.113, 10.05, 0.137], [0.113, 0.13, 10.099]], "fractional_positions": {"Zr": "0.9851 0.9926 0.9994; 0.9851 0.9926 0.4994; 0.0159 0.7583 0.7513; 0.0159 0.7583 0.2513; 0.9851 0.4926 0.9994; 0.9851 0.4926 0.4994; 0.0159 0.2583 0.7513; 0.0159 0.2583 0.2513; 0.7651 0.9895 0.7492; 0.7651 0.9895 0.2492; 0.7340 0.7595 0.0003; 0.7340 0.7595 0.5003; 0.7651 0.4895 0.7492; 0.7651 0.4895 0.2492; 0.7340 0.2595 0.0003; 0.7340 0.2595 0.5003; 0.4851 0.9926 0.9994; 0.4851 0.9926 0.4994; 0.5159 0.7583 0.7513; 0.5159 0.7583 0.2513; 0.4851 0.4926 0.9994; 0.4850 0.4926 0.4994; 0.5159 0.2583 0.7513; 0.5159 0.2583 0.2513; 0.2651 0.9895 0.7492; 0.2651 0.9895 0.2492; 0.2340 0.7595 0.0003; 0.2340 0.7595 0.5003; 0.2651 0.4895 0.7492; 0.2651 0.4895 0.2492; 0.2340 0.2595 0.0003; 0.2340 0.2595 0.5003", "O": "0.8688 0.8542 0.8751; 0.8823 0.8529 0.6242; 0.8688 0.8542 0.3751; 0.8823 0.8529 0.1242; 0.9345 0.5864 0.8139; 0.8144 0.5871 0.5657; 0.9345 0.5864 0.3139; 0.8144 0.5871 0.0657; 0.8688 0.3542 0.8751; 0.8823 0.3529 0.6242; 0.8688 0.3542 0.3751; 0.8823 0.3529 0.1242; 0.9345 0.0864 0.8139; 0.8144 0.0871 0.5657; 0.9345 0.0863 0.3139; 0.8144 0.0871 0.0657; 0.6178 0.8944 0.8736; 0.6324 0.8951 0.6244; 0.6178 0.8944 0.3736; 0.6324 0.8951 0.1244; 0.6858 0.6614 0.8167; 0.5638 0.6615 0.5657; 0.6858 0.6614 0.3167; 0.5638 0.6615 0.0657; 0.6178 0.3944 0.8736; 0.6324 0.3951 0.6244; 0.6178 0.3944 0.3736; 0.6324 0.3951 0.1244; 0.6858 0.1614 0.8167; 0.5638 0.1615 0.5657; 0.6858 0.1614 0.3167; 0.5638 0.1615 0.0657; 0.3688 0.8542 0.8751; 0.3823 0.8529 0.6242; 0.3688 0.8542 0.3751; 0.3823 0.8529 0.1242; 0.4345 0.5864 0.8139; 0.3144 0.5871 0.5657; 0.4345 0.5864 0.3139; 0.3144 0.5871 0.0657; 0.3688 0.3542 0.8751; 0.3823 0.3529 0.6242; 0.3688 0.3542 0.3751; 0.3823 0.3529 0.1242; 0.4345 0.0864 0.8139; 0.3144 0.0871 0.5657; 0.4345 0.0864 0.3139; 0.3144 0.0871 0.0657; 0.1178 0.8944 0.8736; 0.1324 0.8951 0.6244; 0.1178 0.8944 0.3736; 0.1324 0.8951 0.1244; 0.1858 0.6614 0.8167; 0.0638 0.6615 0.5657; 0.1858 0.6614 0.3167; 0.0638 0.6615 0.0657; 0.1178 0.3944 0.8736; 0.1324 0.3951 0.6244; 0.1178 0.3944 0.3736; 0.1324 0.3951 0.1244; 0.1858 0.1614 0.8167; 0.0638 0.1615 0.5657; 0.1858 0.1614 0.3167; 0.0638 0.1615 0.0657"}}, "run_times": ["one phase's search with PET-MAD, and its r²SCAN+rVV10 relaxations in our DFT code, 3 runs (96 atoms): 53 to 91 s each on 4 vCPUs (AMD EPYC).", "one phase's r²SCAN+rVV10 relaxations in our DFT code as a clamped film, with starts and steps from PET-MAD, 3 runs (96 atoms): 82 to 160 s each on 4 vCPUs (AMD EPYC).", "r²SCAN+rVV10 relaxations and responses to fields and strains, for 2 phases, in our DFT code (96 atoms): 2,261 s on 8 vCPUs (AMD EPYC).", "the phases relaxed again in r²SCAN, in our DFT code, with steps from PET-MAD (96 atoms): 212 s on 4 vCPUs (AMD EPYC).", "r²SCAN relaxations and responses to fields and strains, for 2 phases, in our DFT code (96 atoms): 1,281 s on 8 vCPUs (AMD EPYC).", "the phases relaxed again in PBEsol, in our DFT code, with steps from PET-MAD (96 atoms): 104 s on 4 vCPUs (AMD EPYC).", "PBEsol relaxations and responses to fields and strains, for 2 phases, in our DFT code (96 atoms): 985 s on 8 vCPUs (AMD EPYC).", "the phases relaxed again in LDA, in our DFT code, with steps from PET-MAD (96 atoms): 126 s on 4 vCPUs (AMD EPYC).", "LDA relaxations and responses to fields and strains, for 2 phases, in our DFT code (96 atoms): 1,366 s on 8 vCPUs (AMD EPYC).", "HSE06 single points in our DFT code, with a search for lower electronic states (96 atoms): 19 s on one H200."]}